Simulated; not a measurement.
{"formula": "Bi2FeGaO6", "space_group": "P1", "property": "surface energy and band edges", "of": {"face": "(1 1 1)", "terminations": ["2 O, with 2 O at 0.10 Å and Bi at 0.67 Å beneath it as cut", "2 O, with FeGa at 0.46 Å beneath it as cut"]}, "method": {"name": "r²SCAN+U (U = 2.5 eV on Fe) on a slab", "program": "dft"}, "notes": ["The cut breaks 4.6 Bi–O (2.18 to 2.19 Å), 2.3 Fe–O (2.03 Å) and 2.3 Ga–O (2.03 Å) bonds per nm², for the two new faces together.", "The slab's two sides differ, so its energy and stress are their means, and any pair of numbers is in the order of the terminations.", "With a U, the d or f electrons at a face may have several states, and no other was sought.", "The slab is bare and stoichiometric. A learned potential (PET-OMat) chose its cut.", "The values leave out spin–orbit coupling.", "The remaining notes are on the crystal's structure and ground state.", "In our tests on oxides, the gap in r²SCAN with a U missed measured ones by 0.5 eV on average, and was about as often too wide as too narrow.", "With spin–orbit coupling a gap in r²SCAN+U is usually too narrow, so it needn't be nearer the real one than the gap without.", "r²SCAN+U can choose the wrong magnetic order, or give one to a crystal that really has none."], "caution": "Some of these results are doubtful; see the notes after them.", "structure": {"cell": {"a": 3.812, "b": 5.996, "c": 6.049, "alpha": 75.39, "beta": 87.4, "gamma": 87.63}, "sites": [["Bi", "1a", 0, 0, 0], ["Bi", "1a", -0.0485, 0.5078, 0.5097], ["Fe", "1a", 0.5426, 0.5333, 0.0449], ["Ga", "1a", 0.5436, 0.0289, 0.5475], ["O", "1a", 0.0449, 0.0831, 0.6183], ["O", "1a", 0.0405, 0.6066, 0.1032], ["O", "1a", 0.5599, 0.3389, 0.3614], ["O", "1a", 0.5432, 0.8669, 0.8722], ["O", "1a", 0.5854, 0.8196, 0.3733], ["O", "1a", 0.592, 0.3549, 0.8374]], "relaxed_in": "r²SCAN+U (U = 2.5 eV on Fe)", "starting_structure": "a calculated one from the Materials Project", "slab": {"atoms": 60, "thickness_A": 18.3, "surface_cell": {"a": 6.97, "b": 7.0, "gamma": 63.6}}}, "values": {"mean_surface_energy_J_per_m2": null, "ionisation_energy_eV": null, "electron_affinity_eV": null}, "ground_state": {"method": "r²SCAN+U", "program": "dft", "energy_above_hull_meV_per_atom": 20, "magnetic_order": "antiferromagnetic"}, "notes_on_the_results": {"notes": ["As cut, the slab has an electric field inside, from a polar cut or from charge that passes between its sides, and it wasn't relaxed. Another termination of this face needn't have one. Such a field tilts a slab's levels, and makes its energy depend on its thickness. So its figures are unreliable, and none is given as a value."], "on_the_method": {"known_error": "None applies, since it gives no value."}}, "run_times": {"this_property": ["The learned potential PET-OMat, first guess at the structure, which DFT may not use (20 atoms): 10 s on 4 vCPUs (AMD EPYC).", "The learned potential PET-OMat, screening and relaxations of candidate slabs, 6 runs (at most 96 atoms): from 1.7 min (1 face) to 6.5 min (12 faces) on 16 vCPUs (AMD EPYC), summing to 19 min.", "r²SCAN+U single point, 26 runs (spin-polarised): from 9 s (20 atoms, 36 k-points) to 20 min (60 atoms, 64 k-points, cell with vacuum) on 16 vCPUs, summing to 2.9 h.", "r²SCAN+U single point, 4 runs (spin-polarised, cell with vacuum): from 36 min (100 atoms, 48 k-points) to 90 min (120 atoms, 40 k-points) on 32 vCPUs (Intel Xeon), summing to 3.5 h.", "r²SCAN+U single point with band energies (20 atoms, 3×3×3 k-mesh, bands at 1 k-point, spin-polarised): 14 s on 16 vCPUs (Intel Xeon).", "HSE06 single point with band energies (20 atoms, 3×3×3 k-mesh, bands at 2 k-points, spin-polarised): 84 s on 16 vCPUs (Intel Xeon).", "Together these used 166 vCPU-hours.", "These runs were for 10 cuts of its faces together."]}}